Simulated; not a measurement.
{"formula": "K6CdTe4", "space_group": "P6_3mc", "property": "electronic permittivity and Born charges", "method": {"name": "HSE06 perturbation theory, with the ions held, on the structure from r²SCAN+rVV10", "program": "dft", "known_error": "In our tests of HSE06 on 19 crystals without moments, the electronic permittivity was typically 2% from the measured one, and at worst 35% too low."}, "notes": ["The indices and the reflectance, at normal incidence, hold well below the gap and above the vibrations, and the polarisability is by Clausius and Mossotti's relation. A single permittivity is a mean over directions, and the single index and the reflectance follow from the mean electronic permittivity. The principal indices are listed lowest first, and the birefringence is their spread.", "Tensors have x along a and y in the plane of a and b, and a Born tensor is that of the atom at its site's listed position, with a row for each direction of the field. An element's sites are numbered in the structure's order.", "The structure's stability wasn't tested in HSE06.", "The values leave out spin–orbit coupling.", "The remaining notes are on the crystal's structure and ground state.", "The gap in r²SCAN+rVV10 is typically 20 to 30% too narrow, by our tests.", "With spin–orbit coupling a gap in r²SCAN+rVV10 is usually too narrow, so it needn't be nearer the real one than the gap without."], "caution": "The crystal's structure or ground state is in some doubt; see the notes after the results.", "values": {"electronic_permittivity": 3.91, "refractive_index": 1.98, "principal_refractive_indices": [1.963, 1.963, 2.002], "birefringence": 0.038, "reflectance_below_the_gap": 0.108, "electronic_polarisability_Å3_per_formula_unit": 50.8, "electronic_permittivity_tensor": [[3.85, 0, 0], [0, 3.85, 0], [0, 0, 4.01]], "born_charges_e": [{"site": "K1", "mean": 1.06, "tensor": [[0.98, 0.18, -0.06], [0.18, 1.18, 0.04], [-0.16, 0.09, 1.01]]}, {"site": "K2", "mean": 1.07, "tensor": [[1.2, -0.28, -0.16], [-0.28, 0.88, 0.09], [-0.04, 0.03, 1.12]]}, {"site": "Cd", "mean": 1.72, "tensor": [[1.68, 0, 0], [0, 1.68, 0], [0, 0, 1.81]]}, {"site": "Te1", "mean": -1.99, "tensor": [[-1.73, 0, 0], [0, -1.73, 0], [0, 0, -2.5]]}, {"site": "Te2", "mean": -2.04, "tensor": [[-2.17, 0.11, -0.22], [0.11, -2.04, 0.13], [-0.21, 0.12, -1.9]]}]}, "structure": {"cell": {"a": 11.068, "c": 8.156}, "sites": [["K", "6c", 0.1499, 0.8501, 0], ["K", "6c", 0.4788, 0.5212, 0.3098], ["Cd", "2b", "1/3", "2/3", 0.6856], ["Te", "2b", "1/3", "2/3", 0.0381], ["Te", "6c", 0.1906, 0.8094, 0.5815]], "relaxed_in": "r²SCAN+rVV10", "starting_structure": "a calculated one from the Materials Project"}, "ground_state": {"method": "r²SCAN+rVV10", "program": "dft", "energy_above_hull_meV_per_atom": 0, "magnetic_order": "none"}, "notes_on_the_results": {"notes": ["The remaining notes are on the crystal's structure and ground state.", "The ground state's band edges weren't searched for again with spin–orbit coupling, so its gap with that may be too wide."]}, "run_times": {"this_property": ["HSE06 single point (22 atoms, 12 k-points): 25 s on 16 vCPUs (AMD EPYC).", "HSE06 DFPT permittivity and Born charges with their ground state (22 atoms, 12 k-points, further k-points of its own for the field's response): 8.6 min on 32 vCPUs (Intel Xeon).", "Together these used 4.7 vCPU-hours."]}}